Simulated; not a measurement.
{"formula": "BaIrAl2", "space_group": "R3m", "property": "Bader charges", "method": {"name": "r²SCAN, with Bader's analysis of the density", "program": "our DFT code", "known_error": "In our tests on over 100 crystals, our DFT code's and VASP's mean charges of an element differed by 0.01 e in the median, and by about 0.3 e at most, in perchlorates, where our DFT code's match a calculation with all the electrons."}, "notes": ["Sites are numbered by element in the order of the structure's list, and are given only where an element's atoms differ by 0.05 e or more.", "A Bader charge is not an oxidation state: in a salt it's usually smaller, and in an alloy it also counts how the atoms share the space.", "Our own script averages the atoms' charges, and gives any maximum of the density on a bond between two like atoms of a non-metal or metalloid to those atoms.", "Electrons between the atoms, as in an electride, count as an atom's unless the density has a maximum there.", "The values leave out spin–orbit coupling."], "structure": {"cell": {"a": 4.378, "c": 18.086}, "sites": [["Ba", "3a", 0, 0, 0], ["Ir", "3a", 0, 0, 0.1798], ["Al", "3a", 0, 0, 0.52], ["Al", "3a", 0, 0, 0.8144]], "relaxed_in": "r²SCAN", "starting_structure": "a calculated one from the Alexandria database"}, "values": {"mean_charges_e": {"Ba": 1.19, "Ir": -4.16, "Al": 1.48}, "charges_of_unlike_sites_e": {"Al1": 1.64, "Al2": 1.33}, "mean_basin_volumes_Å3": {"Ba": 31.4, "Ir": 43.8, "Al": 12.4}}, "ground_state": {"method": "r²SCAN", "program": "our DFT code", "energy_above_hull_meV_per_atom": 54, "magnetic_order": "none"}, "notes_on_the_results": {"notes": ["The remaining notes are on the crystal's structure and ground state.", "The crystal lies 54 meV per atom above another structure of this formula, one built by analogy with a form of BaIrIn₂, in space group Cmcm."]}, "run_times": {"this_property": ["Our DFT code, r²SCAN single point with Bader charges (4 atoms, 2,560 k-points): 48 s on 4 vCPUs (Intel Xeon)."]}}